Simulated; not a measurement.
{"formula": "V2AuGa", "space_group": "P4/nmm", "property": "optical response and colour of a metal", "method": {"name": "r²SCAN", "program": "dft", "known_error": "In our tests on 21 metals, its reflectance near 633 nm missed the measured one by 4 percentage points in the median, but by 19 to 28 in copper, TiN and AuAl₂, and in an earlier test by 38 in VN."}, "notes": ["The spectrum is that of independent particles, without local fields or spin–orbit coupling. The free electrons' damping isn't calculated, but taken as 0.1 eV. The transitions between bands are smeared by 0.1 eV, and their lifetimes, which would smooth peaks and dips, are left out.", "A reflectance is a flat surface's at normal incidence, and the colour is that of its mirror reflection in daylight. They and ε are means over polarisations. The film is free-standing and has that mean ε, and the sunlight is AM1.5G. The sphere is far smaller than the wavelength, and a value for a range is a mean over photon energy. The dip is the lowest clear local minimum from 390 to 750 nm, and its place is only rough.", "r²SCAN puts the filled d bands of Au too high, so any transitions from them begin too low, in a true metal by some tenths of an eV. These are the figures of the magnetic order that is given, and can change much with that order. The plasma energy and colour can be far off if the moments are false.", "The lowest plasmon is taken as the first energy at which ε₁ rises through zero with an ε₂ under 2, or under 5 if that zero is sharp. The strongest peak of energy loss can lie far higher. Over 8 eV ε₁ often grazes zero, so the plasmon can be many eV wide, and another zero could have counted. Its energy hasn't been tested against measurement.", "The remaining notes are on the crystal's structure and ground state.", "r²SCAN can give a metal moments that are too large, or that the real one lacks, and can choose the wrong order.", "r²SCAN's large moments on V made several metals' volumes over 5% too large in our tests."], "caution": "The crystal's structure or ground state is in some doubt; see the notes after the results.", "structure": {"origin_choice": 2, "cell": {"a": 3.306, "c": 11.2}, "sites": [["V", "2c", 0.25, 0.25, 0.0621], ["V", "2c", 0.25, 0.25, 0.3012], ["Au", "2c", 0.25, 0.25, 0.5729], ["Ga", "2c", 0.25, 0.25, 0.8237]], "relaxed_in": "r²SCAN", "starting_structure": "a calculated one from the Alexandria database"}, "values": {"unscreened_plasma_energy_of_free_electrons_eV": 1.75, "least_unscreened_plasma_energy_over_polarisations_eV": 0.81, "polarisation_of_plasmon_and_onset": "across c", "lowest_plasmon_eV": 14.08, "interband_onset_eV": null, "reflectance_percent": {"450 nm": 55, "550 nm": 53, "633 nm": 49, "650 nm": 49}, "permittivity_at_633_nm": {"ε1": 15, "ε2": 21}, "dip_in_reflectance": {"wavelength_nm": 650, "reflectance_percent": 49}, "interband_ε2": {"0.5 eV": 25, "0.75 eV": 19, "1 eV": 22, "1.25 eV": 30, "1.5 eV": 27, "2 eV": 22, "3 eV": 21, "5 eV": 8.9}, "colour_CIELAB": {"L*": 78, "a*": -1, "b*": -2, "C*": 2}, "sunlight_absorbed_by_an_opaque_piece_percent": 47, "daylight_through_a_10_nm_film_percent": 17, "width_of_hyperbolic_range_eV": 0.0, "absorption_of_a_small_sphere_in_water_um2_per_um3": {"400 to 700 nm": 9.3, "700 to 1350 nm": 3.5}, "mean_interband_ε2_from_800_to_2500_nm": 24}, "ground_state": {"method": "r²SCAN", "program": "dft", "energy_above_hull_meV_per_atom": 54, "magnetic_order": "antiferromagnetic"}, "notes_on_the_results": {"notes": ["The free electrons' plasma energy is 1.75 eV (2.1 across c and 0.8 along c). The plasmon is given for light polarised across c, where the crystal conducts best. That polarisation's ε₁ first rises through zero at 0.30 eV, but with an ε₂ of 54 that is too damped to count as a plasmon. The lowest zero that is sharp, or has little loss, is the plasmon at 14.08 eV.", "Up to 8 eV, the mean ε₂ of the transitions between bands has local peaks of 29 at 1.3 eV and 26 at 2.2 eV. For light polarised across c, the ε₂ of the transitions between bands is already over 1 at 0.3 eV, the lowest energy that is looked at, so no onset is given. A clear window, in which it stays under 1 just above the plasmon, is looked for only where the plasmon lies under 5 eV.", "At 633 nm, depending on the polarisation, it reflects 46% across c and 56% along c, a contrast of 10 points.", "The absorption of a small sphere of it in water has no strong, clear peak between 0.5 and 5 eV, but rises to 60 μm² per μm³ by 5 eV. The sphere's plasmon needs ε₁ near −3.5 and a small ε₂.", "From 2.81 eV to 3.53 eV, ε₁ is negative for one polarisation and positive for another, and that is the widest of several such stretches. But to count as hyperbolic it has to be larger in size than ε₂ in both, and no such range is 0.05 eV wide. Within that stretch it comes nearest at 3.12 eV, where ε is 2.0 + 18i across c and −6.9 + 21i along c.", "The remaining notes are on the crystal's structure and ground state.", "The crystal's relaxation moved far from the starting structure."]}, "run_times": {"this_property": ["r²SCAN single point with independent-particle optics (8 atoms, 726 k-points, 363-point k-mesh for the optics, 117 bands, k·p interpolation between the k-points, spin-polarised): 2.6 min on 4 vCPUs (Intel Xeon)."]}}